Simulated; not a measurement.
{"formula": "Mg4TeSe3", "space_group": "R3m", "property": "point defect", "of": {"defect": "interstitial Mg"}, "method": {"name": "r²SCAN+rVV10 supercell at one k-point, searched from several starting structures in PBEsol, corrected for its size, and set against HSE06's band edges", "program": "VASP 6.6.1, with our DFT code for the band edges and the permittivity, and pydefect 0.10.1 for the correction", "known_error": "This sort of defect wasn't checked systematically, but donors' levels deeper than 0.1 eV were 0.4 eV from measured ones on average, and anion vacancies' 0.6 eV; formation energies were 0.5 eV off for Schottky and Frenkel pairs, nearly all in halides, and a like calculation of neutral oxygen vacancies was 0.8 eV off."}, "notes": ["Charges from +2 to 0 were calculated, in a supercell of 56 atoms whose images lie 11.3 Å apart. There, at one mean-value k-point, away from Γ, VASP relaxed seven defect structures with PBEsol, and then, with r²SCAN+rVV10, the best at each charge that the defect held. A relaxation stops, often at its first step in the second functional, once it is predicted to gain under 4 meV more in the first or 8 meV in the second, and that gain is counted. One that runs out of steps may have up to 50 meV left. The size correction (after Kumagai and Oba) uses a static permittivity of 6.9.", "Only its likeliest places were calculated, so a lower one may have been missed. Only the nearest neighbours are listed, so longer bonds may be left out. HSE06 often makes so wide a gap too narrow, by a few tenths of an eV or, in the widest, by over 2 eV, so levels may lie further from one edge or both than is given, and one just inside the true gap may be missed. The edges' error also passes into the formation energies of charged states, and of those with a shallow or localised carrier.", "The remaining notes are on the crystal's structure and ground state.", "The gap in r²SCAN+rVV10 is typically 20 to 30% too narrow, by our tests.", "With spin–orbit coupling a gap in r²SCAN+rVV10 is usually too narrow, so it needn't be nearer the real one than the gap without."], "caution": "Some of these results are doubtful; see the notes after them.", "structure": {"cell": {"a": 4.278, "c": 42.023}, "sites": [["Mg", "3a", 0, 0, 0], ["Mg", "3a", 0, 0, 0.2403], ["Mg", "3a", 0, 0, 0.4936], ["Mg", "3a", 0, 0, 0.7467], ["Te", "3a", 0, 0, 0.3065], ["Se", "3a", 0, 0, 0.0611], ["Se", "3a", 0, 0, 0.5547], ["Se", "3a", 0, 0, 0.8078]], "relaxed_in": "r²SCAN+rVV10", "starting_structure": "a calculated one, made by putting other elements into a structure from the Materials Project or the Crystallography Open Database and relaxing it with the learned potential PET-OMat"}, "values": {"host_band_gap_eV": 2.46, "stable_charges": [2, 1], "further_charges_may_be_stable": true, "transition_levels": [{"charges": "+2/+1", "above_valence_band_eV": null, "below_conduction_band_eV": null}], "formation_energy_with_fermi_level_at_valence_band_top_eV": {"+2": -1.78, "+1": null}, "formation_energy_with_fermi_level_in_mid_gap_eV": 0.68, "growth_for_these_energies": {"favours_the_defect": "most", "chemical_potentials_from_elements_at_0_K_eV": {"Mg": 0.0}, "in_equilibrium_with": ["the phases into which the crystal would decompose, in its place", "elemental Mg"]}, "opposite_growth": {"chemical_potentials_from_elements_at_0_K_eV": {"Mg": -1.97}, "in_equilibrium_with": ["the phases into which the crystal would decompose, in its place", "solid MgTe from the Materials Project", "solid MgTe₂ from the Materials Project"], "adds_to_formation_energy_eV": 1.97}}, "ground_state": {"method": "r²SCAN+rVV10", "program": "our DFT code", "energy_above_hull_meV_per_atom": 37, "magnetic_order": "none"}, "notes_on_the_results": {"notes": ["Aligned by the mean electrostatic potential, HSE06's valence-band top lies 0.28 eV below r²SCAN+rVV10's, and its conduction-band bottom 0.03 eV above r²SCAN+rVV10's, whose gap is 2.15 eV with the supercell's settings. These values leave out spin–orbit coupling, which narrows the ground state's gap by 0.27 eV. Unless it is said below, a deep level stays put while those edges move, so its depth changes by that edge's shift.", "The level (+2/+1) isn't settled: at a charge of +1, the search for a trapped electron found only one that has at most a quarter of its orbital on any one atom, and whose depth this method can't give. Such a carrier can still be a small polaron that one atom shares with its neighbours. By r²SCAN or r²SCAN+rVV10, with the self-interaction taken out, most that we examined had over two thirds of their orbital on seven atoms. Whatever that state's energy, the charges +2 and 0 cross 2.27 eV above the valence-band top and 0.19 eV below the conduction-band bottom.", "At a charge of +2, it has 1 Se at 2.56 Å and 3 Te at 2.71 Å. At a charge of 0, it has 4 Mg at 2.81 to 2.84 Å and 3 Te at 2.83 Å.", "These energies put the crystal 37 meV per atom above its competing phases of other formulas, so it is taken as level with them, which narrows the chemical potentials' range or fixes them.", "No run was made at a negative charge, since the search stops where PBEsol shows no level of the defect's own for more electrons, so such a state isn't ruled out.", "These further numbers aren't settled. A state at a charge of +1 isn't counted, since a carrier might trap itself more deeply. If it is counted, then by r²SCAN+rVV10's own states, at +2, +1 and 0, (+2/+1) lies 0.23 eV below the conduction-band bottom, and (+1/0) lies 0.14 eV below the conduction-band bottom. At a charge of +1 the search for a trapped electron found one that is bound by 0.48 eV, but only 22% of it lies on its leading atom. The distortion that traps the electron costs 0.70 eV, so that its light would peak at 1.27 eV.", "Whether a charge more negative than +1 is stable isn't known, since that turns on an energy that this method can't give.", "These numbers aren't settled, and are only for information. With the Fermi level at the valence-band top, the formation energy came out at 0.43 eV or less at a charge of +1 and 2.77 eV at 0. A bound isn't a run's energy, but that of the next charge with a weakly bound carrier added.", "With the Fermi level less than 0.89 eV above the valence-band top its energy is below zero, so it would form until it had pushed the Fermi level back."]}, "run_times": {"this_property": ["Our DFT code, r²SCAN single point, 2 runs (8 atoms): 5 s (49 k-points) and 6 s (196 k-points) on 4 vCPUs (AMD EPYC 9R45).", "Our DFT code, r²SCAN single point with band energies, 3 runs (8 atoms): from 6 s (49 k-points, bands at 8 k-points) to 15 s (49 k-points, bands at 41 k-points) on 4 vCPUs, summing to 30 s.", "Our DFT code, HSE06 single point with band energies (8 atoms, 49 k-points, bands at 1 k-point): 48 s on 16 vCPUs (Intel Xeon).", "Our DFT code, r²SCAN DFPT Γ-point phonons, permittivity and Born charges with their ground state (8 atoms, 100 k-points, further k-points of its own for the field's response): 5 s on one H100 GPU.", "pydefect, finite-size charge corrections, 11 runs: 2 to 4 s each on 4 vCPUs, summing to 28 s.", "Its runs, timed or not, include those on the perfect crystal, and any on an element, but not those behind its hull of competing phases."]}}